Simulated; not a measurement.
{"formula": "Na2Al2Te3S", "space_group": "C2", "property": "band gap", "method": {"name": "HSE06, without phonons or spin–orbit coupling, but for the values that name the coupling", "program": "dft", "known_error": "In our tests on 150 semiconductors to which it gave 1 to 4 eV, HSE06 missed the measured gap by 0.3 eV on average, and was up to about 1 eV too narrow in ionic ones."}, "notes": ["The change that spin–orbit coupling makes to the gap is from HSE06 made self-consistent with it.", "Coordinates of k are in the reciprocal axes of the conventional cell."], "values": {"band_gap_eV": 3.19, "gap_type": "indirect", "valence_top_at": "zone-boundary point k = (1, 0, −0.5)", "conduction_bottom_at": "Γ", "least_direct_gap_eV": 3.29, "least_direct_gap_at": "Γ", "band_gap_with_spin_orbit_eV": 3.15, "gap_type_with_spin_orbit": "direct, or nearly so", "least_direct_gap_with_spin_orbit_eV": 3.15}, "structure": {"cell": {"a": 11.656, "b": 7.054, "c": 6.856, "beta": 122.37}, "sites": [["Na", "4c", 0.0936, 0, 0.8271], ["Al", "4c", 0.1172, 0.5416, 0.3831], ["Te", "2a", 0, 0.3438, 0], ["Te", "4c", 0.2497, 0.288, 0.7051], ["S", "2b", 0, 0.7107, 0.5]], "relaxed_in": "r²SCAN+rVV10", "starting_structure": "a calculated one from the Open Quantum Materials Database"}, "ground_state": {"method": "r²SCAN+rVV10", "program": "dft", "energy_above_hull_meV_per_atom": 17, "band_gap_eV": 2.88, "band_gap_with_spin_orbit_eV": 2.85, "magnetic_order": "none"}, "run_times": {"this_property": ["HSE06 single point with band energies, 2 runs (8 atoms): 7 s (16 k-points, bands at 1 k-point) and 13 s (48 k-points, bands at 6 k-points) on 16 vCPUs (Intel Xeon).", "HSE06+SOC single point with band energies (8 atoms, 16 k-points, bands at 1 k-point): 38 s on 16 vCPUs (Intel Xeon).", "Together these used 15 vCPU-minutes."]}}